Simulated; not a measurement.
{"formula": "TiIn", "space_group": "P4/mmm", "property": "orbital make-up of the electronic states", "method": {"name": "r²SCAN, with Löwdin's projections of the states", "program": "our DFT code", "known_error": "In our tests on 61 crystals, our DFT code and VASP agreed within 0.05 eV on a centre and 1 point on a share nine times in ten, but another choice of orbitals often changes a share by 10 to 60% of itself, and typically moves a centre by 0.1 eV, or by 0.3 for an early metal's d and 0.7 for a metal's p."}, "notes": ["Our DFT code projects the states on free atoms' orbitals, made orthogonal by Löwdin's method, and our own script averages over energy, so counts and shares are approximate.", "A shell's centre is the mean energy of the middle 80% of its filled states, over all its element's atoms, and its marks are the means around their 10% and 90% points. Its count includes its share of the bonds, so a formally empty shell has one too.", "Energies are from the Fermi level, and states are counted down to −17 eV. A shell may have gaps between its marks, so its centre is a mean and needn't be a level. Weight in a distant band can pull a mark far out, and the centre too.", "Densities of states are of both spins, and are converged to about 5%, except beside narrow peaks and in dips. Those at the Fermi level are averaged over about 0.1 eV, so beside a steep edge they take in its tail.", "The rest of the states lies in shells that aren't named, such as most elements' outer s, or in no orbital, as between the atoms. Most metals' empty p shells aren't projected on, so their neighbours' counts and shares take in part of that weight.", "These states are calculated without spin–orbit coupling, which would split In 5p."], "caution": "The crystal's structure or ground state is in some doubt; see the notes after the results.", "values": {"filled_shells": {"Ti 3d": {"electrons_per_atom": 2.9, "centre_eV": -1.44, "lower_mark_eV": -3.8, "upper_mark_eV": -0.3}, "In 5s": {"electrons_per_atom": 1.1, "centre_eV": -6.38, "lower_mark_eV": -9.0, "upper_mark_eV": -3.0}, "In 5p": {"electrons_per_atom": 2.5, "centre_eV": -3.22, "lower_mark_eV": -7.3, "upper_mark_eV": -1.2}}, "states_at_the_fermi_level_per_eV_per_atom": 0.38, "mean_states_per_eV_per_atom_in_ranges_from_the_fermi_level": {"−1.5 to 0 eV": 0.7, "−0.3 to 0 eV": 0.56, "0 to 0.3 eV": 0.32, "0 to 1.5 eV": 0.93}, "shares_at_the_fermi_level_percent": {"Ti 3d": 83, "In 5p": 13, "In 5s": 1, "the rest": 3}, "states_at_the_fermi_level_per_eV_per_atom_of_its_element": {"Ti 3d": 0.63, "In 5s": 0.005, "In 5p": 0.097}}, "structure": {"cell": {"a": 2.981, "c": 4.355}, "sites": [["Ti", "1a", 0, 0, 0], ["In", "1d", 0.5, 0.5, 0.5]], "relaxed_in": "r²SCAN", "starting_structure": "a calculated one from the Materials Project"}, "ground_state": {"method": "r²SCAN", "program": "our DFT code", "energy_above_hull_meV_per_atom": 0, "magnetic_order": "antiferromagnetic"}, "notes_on_the_results": {"notes": ["Within 1.5 eV of the Fermi level the density of states, per eV and atom and averaged over about 0.1 eV, is highest (1.55) at the upper end of that range. Within 1.5 eV of the Fermi level it is lowest (0.29) at +0.15 eV.", "The remaining notes are on the crystal's structure and ground state.", "Only some starts reach its moments, and DFT often gives such a metal moments that the real one lacks, so this one's may not be real.", "In its magnetic order, a distortion strains the crystal by up to 0.5%, which is averaged out in the structure that is given."]}, "run_times": {"this_property": ["Our DFT code, r²SCAN single point with density of states (4 atoms, 576 k-points, 3,630-point k-mesh for the density of states, spin-polarised): 37 s on 16 vCPUs (AMD EPYC)."]}}